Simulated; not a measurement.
{"material": "amorphous SiO₂/largely crystalline HfO₂ with an oxide layer of Y, at 3.6×10¹⁴ cations/cm²", "family": "thinner and thicker dipole layers between amorphous silica and largely crystalline hafnia", "design": {"dopant": "Y", "codopant": null, "share": 50, "cations": 4}, "added_cations_1e14_per_cm2": {"Y": 3.63}, "method": "Learned potentials made this structure. NEP89 quenched the two films, and PET-MAD relaxed them, and then, with every mass set to 25 u, melted the middle of the stack at 5000 K, held it at 3200 K for 4.5 ps, cooled it to 1400 K in 9 ps and then to 100 K, and relaxed it. r²SCAN at 500 eV (PAW, Γ point, dipole correction) then relaxed it for up to 12 steps, towards 0.12 eV/Å. Atoms tagged 0 stayed where the potentials put them, and those tagged 2 moved as one body. The undoped stacks' and crystalline oxides' values were calculated beforehand in the DFT code, with the same PAW files. A threshold shift is the vacuum step of a blank, which is the same stack with a layer of HfO₂, less this stack's. The blank's layer has as many cations as this one. What HSE06 adds to the blank is taken from a blank with eight. No cell was tested for whether bonds still join the silica to the hafnia.", "check_against_measurements": "At this dose the method failed its check. With La, Al and Y, mean shifts from the blank were 0.165 V off, where predicting no shift gives 0.166, though the three came out in the measured order. From the stack with no layer, which wasn't the check's zero, they were 0.05 V off. The measured values were interpolated or scaled from other doses, and the other elements and quantities are unchecked at this one. Measured with Y alone, in other stacks: −0.14 V for 0.1 nm of its oxide, and −0.22 V for 0.7 nm (Zheng et al., IEEE Transactions on Electron Devices, 2022).", "limits": "There is no silicon channel, gate metal or fixed charge, and the layer was put at the interface by hand. The potentials have no explicit long-range electrostatics. PET-MAD's energies favour large dipoles more than r²SCAN's do, so it probably exaggerates differences between layers. The slab's free faces can set its gap. The melt's height is fixed by an assumed volume for each oxide, which the added thickness mostly repeats.", "note": "This is one small glass. Its step scatters from glass to glass by 0.6 to 1.2 V, depending on the layer, so only the mean of many is a prediction. A state's shares are as the DFT code divides it among the atoms, and another division would give other shares.", "zero_of_the_shifts": "The blank only adds HfO₂ to HfO₂, which should shift nothing, yet its vacuum step lies 0.21 ± 0.05 V from that of the stack with no layer, for an unknown cause. So the zero of these shifts is unsure by about that much, and those from the blank were mostly more negative than the measured ones. This layer's mean shift is negative from the blank and positive from the stack with no layer, so the calculation doesn't show which way it moves a threshold.", "threshold_shift_of_all_cells_V": {"mean": -0.165, "standard_error": 0.071, "cells": 128, "mean_from_the_stack_with_no_layer": 0.048}, "r2SCAN": {"vacuum_step_hafnia_less_silica_eV": -1.636, "slab_gap_eV": 3.789, "highest_filled_state_shares": {"O": 0.92, "Si": 0.0, "Hf": 0.06, "Y": 0.01}, "lowest_empty_state_shares": {"O": 0.4, "Si": 0.0, "Hf": 0.56, "Y": 0.03}, "threshold_shift_V": 0.104, "largest_force_left_eV_per_angstrom": 0.091, "dopants": {"Y": {"effective_coordination_number": 4.96, "oxygen_bond_angstrom": 2.249, "share_of_its_oxygens_on_Si": 0.22, "share_of_its_oxygens_on_Hf": 0.83}}, "Si_O_Si_bridges": 45, "oxygens_on_one_Si": 6, "O_O_bonds": 0}, "structure_from_the_learned_potentials": {"cell_angstrom": [10.5, 10.5, 28.0], "elements": "O O O O O O Si O Si Si Si O O O O O Si Si Si O O O O O O Si Si Si O O O Si O O O O Si O O O O Si O O O O Si Si O O Si Si O O Si O O O O O Si Si Si Si O O O Si O O O Si O O Hf O O Hf Hf Hf O O O Hf O O O O Hf O O O Hf O O Hf O O O O Hf O Hf O O Hf O O O O O O Hf Hf Hf O Hf Hf O O O Hf Hf O Hf O O O Hf O Hf O O O O O O O O Hf Hf O O Hf O O O O O Y Y Y O Y", "tags": "0100011001001011101011011001110111101000011011110111000011000001101010102222111211211221221221212221112212222111221111111222111212112121212222111111111111", "positions_angstrom": [[2.609, 7.785, 8.269], [6.26, 7.285, 11.418], [5.663, 5.964, 8.486], [4.306, 8.141, 6.321], [8.296, 1.01, 6.158], [6.967, 9.298, 12.977], [8.397, 8.608, 13.262], [8.242, 5.737, 7.481], [5.286, 4.387, 8.42], [8.504, 3.692, 11.087], [10.488, 8.053, 6.435], [6.395, 3.799, 7.411], [5.079, 2.942, 12.422], [2.153, 3.563, 5.701], [5.365, 3.878, 9.931], [1.404, 9.825, 9.209], [0.66, 4.405, 12.082], [8.825, 5.439, 5.995], [1.297, 8.214, 9.049], [3.838, 4.085, 7.758], [5.034, 1.358, 10.24], [1.273, 7.391, 10.414], [0.274, 1.742, 5.991], [7.323, 2.586, 11.15], [4.534, 8.808, 12.416], [6.728, 1.001, 6.488], [0.624, 3.317, 6.235], [4.087, 7.553, 13.394], [8.018, 6.992, 9.59], [8.761, 7.625, 12.006], [6.477, 1.127, 8.116], [5.705, 0.238, 9.285], [9.691, 3.623, 12.215], [6.363, 9.766, 10.446], [3.852, 3.121, 15.362], [6.797, 8.0, 7.505], [0.359, 3.417, 9.36], [1.538, 8.068, 5.917], [9.853, 0.628, 8.185], [2.889, 5.972, 6.246], [6.051, 10.086, 6.064], [1.459, 7.217, 12.001], [0.929, 1.934, 9.702], [4.785, 4.361, 5.341], [1.169, 0.727, 13.225], [10.243, 10.486, 11.002], [0.302, 10.106, 12.522], [0.302, 0.46, 9.529], [9.567, 6.902, 5.697], [9.245, 3.547, 9.646], [5.999, 8.863, 11.742], [7.746, 6.715, 11.133], [9.976, 4.324, 5.665], [4.895, 9.647, 8.386], [7.15, 6.618, 8.298], [6.222, 2.207, 5.504], [0.488, 5.997, 12.475], [9.762, 9.547, 16.468], [7.487, 4.775, 5.232], [0.604, 3.731, 7.79], [3.409, 4.463, 6.224], [5.507, 8.925, 7.067], [6.265, 3.812, 5.79], [5.671, 2.676, 10.971], [2.95, 6.786, 12.517], [0.049, 7.833, 8.087], [9.476, 9.781, 13.434], [2.859, 7.511, 6.686], [7.792, 5.129, 11.399], [9.984, 9.557, 6.086], [1.071, 8.651, 12.632], [9.77, 0.587, 6.579], [8.79, 3.635, 20.754], [1.797, 8.886, 20.761], [7.04, 10.3, 21.239], [3.54, 1.24, 22.768], [3.12, 10.124, 19.01], [3.698, 8.653, 16.573], [0.078, 0.714, 17.107], [5.292, 2.387, 22.342], [1.053, 4.377, 10.476], [6.874, 2.345, 15.347], [3.545, 8.931, 22.719], [1.508, 8.381, 18.776], [3.4, 7.608, 18.467], [1.793, 6.164, 20.951], [7.043, 6.491, 22.763], [0.028, 4.915, 19.162], [7.042, 5.05, 21.238], [1.792, 3.636, 20.757], [9.81, 5.149, 16.612], [5.295, 3.633, 20.755], [3.541, 10.299, 21.243], [7.451, 4.905, 15.063], [8.792, 8.884, 20.757], [8.529, 3.436, 16.022], [0.043, 6.49, 22.766], [5.29, 0.912, 20.954], [7.042, 1.241, 22.764], [0.137, 10.059, 18.929], [3.395, 1.076, 17.779], [3.902, 5.034, 19.047], [8.791, 2.388, 22.339], [3.543, 3.682, 22.713], [2.447, 2.804, 18.07], [1.794, 7.635, 22.343], [1.792, 0.914, 20.953], [0.041, 1.242, 22.766], [3.544, 6.489, 22.764], [5.42, 7.694, 16.886], [3.433, 8.186, 14.72], [5.068, 2.225, 17.782], [0.042, 10.301, 21.242], [3.542, 5.05, 21.237], [8.849, 5.78, 18.425], [1.926, 0.745, 16.397], [6.46, 0.911, 16.796], [0.833, 3.951, 17.608], [5.472, 5.278, 16.853], [4.552, 10.477, 16.494], [0.065, 2.696, 15.964], [5.293, 7.636, 22.339], [1.792, 2.387, 22.341], [0.041, 8.932, 22.717], [5.132, 6.482, 18.598], [7.114, 9.656, 16.587], [8.064, 3.824, 17.962], [8.792, 0.911, 20.951], [3.927, 4.02, 17.225], [5.29, 8.884, 20.754], [6.712, 6.731, 15.571], [8.534, 1.507, 17.066], [5.293, 6.162, 20.949], [10.243, 7.411, 18.395], [7.04, 8.933, 22.714], [5.296, 6.566, 14.011], [7.042, 3.684, 22.715], [7.278, 0.489, 19.004], [0.039, 3.683, 22.713], [0.042, 5.051, 21.239], [8.793, 7.636, 22.342], [8.793, 6.163, 20.952], [2.214, 5.016, 16.753], [8.51, 2.17, 19.077], [10.396, 2.158, 18.652], [8.115, 7.117, 17.082], [8.339, 7.643, 14.574], [7.004, 5.912, 19.22], [1.66, 8.442, 16.781], [8.431, 9.116, 18.177], [5.55, 3.828, 14.248], [1.922, 2.244, 14.489], [1.686, 3.75, 13.084], [10.238, 7.491, 16.002]]}, "structure_after_r2SCAN": {"cell_angstrom": [10.5, 10.5, 28.0], "elements": "O O O O O O Si O Si Si Si O O O O O Si Si Si O O O O O O Si Si Si O O O Si O O O O Si O O O O Si O O O O Si Si O O Si Si O O Si O O O O O Si Si Si Si O O O Si O O O Si O O Hf O O Hf Hf Hf O O O Hf O O O O Hf O O O Hf O O Hf O O O O Hf O Hf O O Hf O O O O O O Hf Hf Hf O Hf Hf O O O Hf Hf O Hf O O O Hf O Hf O O O O O O O O Hf Hf O O Hf O O O O O Y Y Y O Y", "tags": "0100011001001011101011011001110111101000011011110111000011000001101010102222111211211221221221212221112212222111221111111222111212112121212222111111111111", "positions_angstrom": [[2.609, 7.785, 8.269], [6.112, 7.284, 11.354], [5.663, 5.964, 8.486], [4.306, 8.141, 6.321], [8.296, 1.01, 6.158], [6.672, 9.342, 12.942], [8.125, 8.718, 13.24], [8.242, 5.737, 7.481], [5.286, 4.387, 8.42], [8.411, 3.707, 11.067], [10.488, 8.053, 6.435], [6.395, 3.799, 7.411], [4.959, 3.021, 12.384], [2.153, 3.563, 5.701], [5.357, 3.868, 9.917], [1.401, 9.869, 9.21], [0.53, 4.497, 12.016], [8.825, 5.439, 5.995], [1.294, 8.26, 9.032], [3.838, 4.085, 7.758], [5.003, 1.346, 10.244], [1.197, 7.486, 10.417], [0.274, 1.742, 5.991], [7.254, 2.584, 11.178], [4.297, 8.857, 12.177], [6.728, 1.001, 6.488], [0.624, 3.317, 6.235], [3.814, 7.762, 13.311], [7.99, 6.998, 9.606], [8.556, 7.691, 12.045], [6.477, 1.127, 8.116], [5.694, 0.251, 9.272], [9.605, 3.65, 12.185], [6.357, 9.757, 10.4], [3.432, 3.376, 15.297], [6.797, 8.0, 7.505], [0.277, 3.438, 9.346], [1.538, 8.068, 5.917], [9.853, 0.628, 8.185], [2.889, 5.972, 6.246], [6.051, 10.086, 6.064], [1.216, 7.308, 12.002], [0.858, 1.972, 9.742], [4.785, 4.361, 5.341], [0.906, 0.826, 13.213], [10.119, 10.501, 10.952], [0.068, 10.184, 12.51], [0.273, 0.485, 9.531], [9.567, 6.902, 5.697], [9.154, 3.552, 9.622], [5.82, 8.867, 11.64], [7.621, 6.736, 11.133], [9.976, 4.324, 5.665], [4.895, 9.647, 8.386], [7.15, 6.618, 8.298], [6.222, 2.207, 5.504], [0.242, 6.07, 12.39], [9.335, 9.844, 16.399], [7.487, 4.775, 5.232], [0.604, 3.731, 7.79], [3.409, 4.463, 6.224], [5.507, 8.925, 7.067], [6.265, 3.812, 5.79], [5.61, 2.677, 10.98], [2.674, 6.879, 12.583], [0.049, 7.833, 8.087], [9.198, 9.902, 13.37], [2.859, 7.511, 6.686], [7.692, 5.146, 11.387], [9.984, 9.557, 6.086], [0.803, 8.716, 12.67], [9.77, 0.587, 6.579], [8.249, 3.96, 20.658], [1.256, 9.211, 20.665], [6.5, 10.625, 21.144], [3.0, 1.565, 22.673], [2.61, 10.459, 18.955], [3.278, 8.949, 16.474], [-0.401, 1.028, 17.035], [4.751, 2.712, 22.246], [0.936, 4.457, 10.424], [6.43, 2.647, 15.275], [3.005, 9.256, 22.624], [1.045, 8.734, 18.673], [2.932, 7.951, 18.403], [1.253, 6.49, 20.856], [6.502, 6.816, 22.668], [-0.468, 5.234, 19.077], [6.501, 5.375, 21.142], [1.252, 3.962, 20.661], [9.332, 5.446, 16.548], [4.754, 3.958, 20.66], [3.001, 10.624, 21.147], [6.994, 5.181, 15.02], [8.251, 9.209, 20.662], [8.078, 3.725, 15.942], [-0.497, 6.816, 22.67], [4.75, 1.238, 20.858], [6.502, 1.566, 22.668], [-0.38, 10.394, 18.847], [2.942, 1.393, 17.722], [3.377, 5.351, 18.948], [8.25, 2.713, 22.244], [3.003, 4.007, 22.618], [1.972, 3.109, 17.971], [1.254, 7.96, 22.248], [1.252, 1.239, 20.857], [-0.499, 1.567, 22.671], [3.003, 6.814, 22.669], [4.993, 8.006, 16.861], [3.223, 8.55, 14.585], [4.603, 2.544, 17.703], [-0.498, 10.626, 21.146], [3.002, 5.375, 21.142], [8.351, 6.075, 18.354], [1.469, 1.019, 16.363], [5.997, 1.214, 16.705], [0.37, 4.263, 17.531], [4.989, 5.598, 16.77], [4.089, 10.775, 16.451], [-0.373, 2.986, 15.886], [4.752, 7.962, 22.244], [1.252, 2.712, 22.246], [-0.499, 9.257, 22.622], [4.627, 6.792, 18.539], [6.664, 9.974, 16.437], [7.58, 4.131, 17.868], [8.251, 1.236, 20.856], [3.462, 4.324, 17.13], [4.75, 9.21, 20.659], [6.288, 7.002, 15.55], [8.068, 1.803, 16.994], [4.752, 6.487, 20.854], [9.801, 7.73, 18.313], [6.499, 9.258, 22.618], [4.978, 6.774, 13.945], [6.502, 4.009, 22.62], [6.765, 0.794, 18.888], [-0.501, 4.008, 22.617], [-0.499, 5.376, 21.143], [8.252, 7.962, 22.247], [8.252, 6.488, 20.856], [1.741, 5.317, 16.643], [8.016, 2.485, 18.991], [9.896, 2.496, 18.581], [7.652, 7.435, 17.056], [8.016, 7.815, 14.58], [6.49, 6.175, 19.136], [1.25, 8.714, 16.662], [7.953, 9.431, 18.066], [5.116, 4.105, 14.145], [1.538, 2.421, 14.458], [1.598, 3.907, 13.008], [9.843, 7.751, 15.977]]}, "run_times": ["melt and quench of 2 cells with the learned potential PET-MAD, 64 runs (154 atoms): 2,004 to 4,438 s each on 4 vCPUs (AMD EPYC, Intel Xeon).", "r²SCAN relaxation, 128 runs (154 atoms): 98 to 738 s each on 16 vCPUs (AMD EPYC, Intel Xeon).", "HSE06 single point, 4 runs (154 atoms): 364 to 607 s each on 16 vCPUs (AMD EPYC)."]}